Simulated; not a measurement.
{"material": "amorphous SiO₂/largely crystalline HfO₂ with an oxide layer of 75% Ga and 25% Mo", "family": "dipole layers between amorphous silica and largely crystalline hafnia", "design": {"dopant": "Mo", "codopant": "Ga", "share": 75}, "added_cations_1e14_per_cm2": {"Ga": 5.44, "Mo": 1.81}, "method": "Learned potentials made this structure. NEP89 quenched the two films, and PET-MAD relaxed them, and then, with every mass set to 25 u, melted the middle of the stack at 5000 K, held it at 3200 K for 4.5 ps, cooled it to 1400 K in 9 ps and then to 100 K, and relaxed it. r²SCAN at 500 eV (PAW, Γ point, dipole correction) then relaxed it for up to 12 steps, towards 0.12 eV/Å. Atoms tagged 0 stayed where the potentials put them, and those tagged 2 moved as one body. The undoped stacks' and crystalline oxides' values were calculated beforehand in the DFT code, with the same PAW files. A threshold shift is the vacuum step of a blank, which is the same stack with a layer of HfO₂, less this stack's.", "check_against_measurements": "This method missed its check: for six elements, differences between mean shifts were 0.32 V off, where 0.25 was allowed and predicting no change gives 0.44. That supports a large change's direction, and not its size. The other quantities are unchecked. No measured shift was compared for Ga. No measured shift was compared for Mo.", "limits": "There is no silicon channel, gate metal or fixed charge, and the layer was put at the interface by hand. The potentials have no explicit long-range electrostatics. PET-MAD's energies favour large dipoles more than r²SCAN's do, so it probably exaggerates differences between layers. The slab's free faces can set its gap. The melt's height is fixed by an assumed volume for each oxide, which the added thickness mostly repeats.", "note": "This is one small glass. Its step scatters from glass to glass by 0.6 to 1.2 V, depending on the layer, so only the mean of many is a prediction. A state's shares are as the DFT code divides it among the atoms, and another division would give other shares.", "zero_of_the_shifts": "The blank only adds HfO₂ to HfO₂, which should shift nothing, yet its vacuum step lies 0.26 ± 0.05 V from that of the stack with no layer, for an unknown cause. So the zero of these shifts is unsure by about that much, and those from the blank were mostly more negative than the measured ones.", "threshold_shift_of_all_cells_V": {"mean": 0.204, "standard_error": 0.068, "cells": 126, "mean_from_the_stack_with_no_layer": 0.467}, "r2SCAN": {"vacuum_step_hafnia_less_silica_eV": -2.892, "slab_gap_eV": 2.627, "highest_filled_state_shares": {"O": 0.95, "Si": 0.04, "Hf": 0.01, "Mo": 0.0, "Ga": 0.0}, "lowest_empty_state_shares": {"O": 0.4, "Si": 0.0, "Hf": 0.03, "Mo": 0.55, "Ga": 0.01}, "threshold_shift_V": 1.299, "largest_force_left_eV_per_angstrom": 0.074, "dopants": {"Ga": {"effective_coordination_number": 3.86, "oxygen_bond_angstrom": 1.861, "share_of_its_oxygens_on_Si": 0.1, "share_of_its_oxygens_on_Hf": 0.81}, "Mo": {"effective_coordination_number": 3.83, "oxygen_bond_angstrom": 1.78, "share_of_its_oxygens_on_Si": 0.0, "share_of_its_oxygens_on_Hf": 0.78}}, "Si_O_Si_bridges": 46, "oxygens_on_one_Si": 4, "O_O_bonds": 0}, "structure_from_the_learned_potentials": {"cell_angstrom": [10.5, 10.5, 29.0], "elements": "O O O Si O Si O Si O O O Si Si O Si O Si O O Si O O O Si Si O O O Si Si O Si O Si O Si O Si O Si O O Si O Si O O O O Si O O O O O O O O O O Si O Si O Si O O O O O Si O O O O O Hf O Hf Hf Hf Hf O O O O Hf O O Hf O O Hf O O Hf O O Hf O O O Hf O O O O Hf O Hf Hf O O O Hf O Hf O Hf O Hf O O Hf O O O O O O O O O O Hf Hf O Hf O Hf O O Hf O O O O O O O O Mo O Ga O O O O O Mo O O Ga Ga Ga Ga Ga", "tags": "00010110010111000001011011011100011010101001101101001010110000110101000111112111221121212222221222112111212122122211121211122221211211212212211211111111111111111111111", "positions_angstrom": [[5.747, 2.725, 7.563], [1.735, 3.892, 5.595], [0.318, 4.396, 7.741], [6.273, 3.06, 9.043], [6.294, 5.914, 7.423], [5.138, 4.108, 11.519], [1.205, 3.83, 10.329], [0.259, 4.372, 6.114], [9.318, 0.576, 5.333], [7.969, 5.673, 12.068], [5.131, 6.697, 5.328], [0.398, 8.373, 11.856], [0.599, 4.937, 9.259], [1.69, 8.296, 12.81], [8.843, 1.992, 5.993], [10.344, 5.91, 5.711], [7.461, 5.685, 8.525], [9.013, 8.357, 5.973], [1.593, 8.544, 7.697], [5.665, 9.17, 11.508], [6.5, 4.325, 5.372], [5.527, 9.035, 9.878], [10.012, 9.724, 12.105], [5.953, 2.95, 5.974], [1.652, 7.846, 9.171], [6.838, 8.09, 11.891], [3.918, 0.04, 8.56], [9.756, 5.477, 10.022], [9.505, 5.609, 11.637], [4.243, 8.956, 8.918], [9.634, 3.344, 5.503], [9.035, 6.769, 6.175], [1.346, 0.962, 8.365], [0.734, 3.25, 11.832], [6.185, 2.952, 12.127], [6.416, 5.857, 5.794], [0.576, 8.394, 10.226], [2.049, 9.017, 6.214], [6.77, 1.767, 9.871], [10.226, 0.905, 8.396], [7.098, 6.59, 9.784], [4.352, 7.884, 7.666], [3.193, 3.701, 6.323], [1.577, 6.227, 9.068], [6.834, 6.562, 11.372], [0.735, 9.336, 5.357], [3.062, 8.305, 9.807], [5.517, 5.695, 11.694], [9.304, 1.963, 7.562], [6.807, 1.563, 11.496], [8.743, 6.346, 7.748], [9.842, 10.011, 7.669], [10.004, 4.22, 12.258], [4.4, 3.028, 5.41], [5.991, 0.216, 11.872], [3.531, 5.275, 6.804], [5.107, 3.79, 9.912], [3.765, 4.06, 12.278], [7.236, 1.981, 5.658], [2.794, 10.474, 6.322], [9.833, 9.723, 6.069], [7.792, 6.409, 5.22], [9.694, 0.674, 11.446], [8.309, 1.287, 12.029], [3.943, 6.858, 6.43], [9.588, 0.707, 9.842], [7.516, 4.09, 8.842], [10.103, 6.999, 12.169], [2.828, 7.73, 5.617], [3.059, 2.506, 7.445], [2.815, 0.906, 7.675], [4.382, 8.712, 12.308], [2.2, 8.152, 20.01], [1.214, 9.269, 16.228], [1.602, 3.206, 13.165], [4.24, 2.832, 14.806], [0.454, 5.722, 23.35], [6.308, 7.462, 15.926], [7.383, 2.004, 19.644], [2.235, 4.232, 18.14], [2.205, 8.387, 22.245], [7.453, 5.723, 23.35], [3.877, 8.202, 17.882], [0.388, 1.694, 11.719], [7.454, 6.976, 21.766], [0.478, 5.667, 17.79], [9.203, 8.386, 22.248], [7.332, 8.623, 18.498], [7.452, 4.252, 21.962], [5.7, 3.136, 22.252], [0.452, 9.502, 21.962], [9.202, 4.575, 23.777], [7.455, 0.471, 23.356], [7.451, 1.725, 21.774], [8.286, 0.816, 18.252], [0.453, 0.47, 23.356], [5.708, 9.824, 23.778], [2.203, 4.573, 23.78], [9.223, 4.367, 18.244], [3.76, 5.749, 17.743], [7.456, 9.504, 21.959], [5.541, 8.101, 20.123], [7.454, 6.903, 19.602], [5.821, 10.314, 16.797], [5.698, 1.768, 23.728], [8.644, 9.415, 16.469], [2.201, 7.016, 23.718], [0.453, 6.789, 19.633], [5.703, 7.018, 23.72], [3.952, 5.723, 23.348], [2.969, 4.15, 14.104], [3.95, 4.25, 21.96], [9.201, 9.822, 23.78], [9.205, 1.766, 23.728], [4.563, 6.715, 16.077], [4.07, 3.175, 18.172], [9.257, 9.514, 18.458], [2.2, 1.763, 23.731], [5.404, 9.528, 18.497], [5.7, 4.577, 23.774], [4.082, 1.803, 19.701], [5.753, 5.726, 19.356], [5.681, 3.032, 20.201], [2.201, 3.133, 22.255], [0.453, 6.975, 21.765], [3.953, 6.976, 21.765], [2.206, 9.821, 23.775], [7.303, 2.029, 15.6], [9.206, 7.016, 23.722], [9.214, 8.219, 20.127], [9.245, 2.8, 20.08], [0.453, 1.723, 21.773], [3.517, 10.442, 19.295], [2.184, 5.57, 19.739], [9.201, 3.135, 22.254], [3.895, 6.816, 19.544], [3.95, 1.724, 21.773], [5.706, 8.387, 22.246], [9.253, 5.59, 19.873], [3.955, 0.47, 23.356], [3.958, 9.503, 21.962], [2.153, 0.502, 14.123], [2.017, 9.497, 18.299], [0.453, 4.25, 21.963], [0.344, 8.239, 18.228], [5.676, 4.732, 16.26], [3.785, 6.137, 14.266], [2.013, 4.48, 16.137], [0.441, 3.163, 18.239], [9.562, 4.25, 16.032], [2.217, 2.695, 20.037], [0.241, 5.524, 15.738], [5.892, 0.625, 19.599], [5.859, 3.036, 15.445], [8.13, 6.218, 17.764], [0.482, 0.23, 18.997], [3.651, 8.504, 15.052], [7.335, 3.53, 18.272], [9.663, 6.961, 15.634], [2.592, 10.013, 15.407], [3.041, 0.391, 16.892], [1.005, 5.58, 14.189], [0.463, 1.96, 19.72], [7.468, 0.454, 16.46], [5.588, 4.365, 18.097], [8.038, 7.568, 16.424], [3.322, 7.707, 13.293]]}, "structure_after_r2SCAN": {"cell_angstrom": [10.5, 10.5, 29.0], "elements": "O O O Si O Si O Si O O O Si Si O Si O Si O O Si O O O Si Si O O O Si Si O Si O Si O Si O Si O Si O O Si O Si O O O O Si O O O O O O O O O O Si O Si O Si O O O O O Si O O O O O Hf O Hf Hf Hf Hf O O O O Hf O O Hf O O Hf O O Hf O O Hf O O O Hf O O O O Hf O Hf Hf O O O Hf O Hf O Hf O Hf O O Hf O O O O O O O O O O Hf Hf O Hf O Hf O O Hf O O O O O O O O Mo O Ga O O O O O Mo O O Ga Ga Ga Ga Ga", "tags": "00010110010111000001011011011100011010101001101101001010110000110101000111112111221121212222221222112111212122122211121211122221211211212212211211111111111111111111111", "positions_angstrom": [[5.747, 2.725, 7.563], [1.735, 3.892, 5.595], [0.318, 4.396, 7.741], [6.253, 3.094, 9.028], [6.294, 5.914, 7.423], [5.093, 4.182, 11.463], [1.174, 3.881, 10.363], [0.259, 4.372, 6.114], [9.318, 0.576, 5.333], [7.964, 5.778, 12.102], [5.131, 6.697, 5.328], [0.335, 8.51, 11.803], [0.566, 4.958, 9.258], [1.598, 8.523, 12.8], [8.843, 1.992, 5.993], [10.344, 5.91, 5.711], [7.461, 5.685, 8.525], [9.013, 8.357, 5.973], [1.593, 8.544, 7.697], [5.682, 9.27, 11.444], [6.5, 4.325, 5.372], [5.567, 9.084, 9.828], [9.903, 9.822, 12.083], [5.953, 2.95, 5.974], [1.654, 7.883, 9.176], [6.77, 8.137, 11.903], [3.918, 0.04, 8.56], [9.7, 5.481, 10.002], [9.483, 5.685, 11.609], [4.254, 8.962, 8.902], [9.634, 3.344, 5.503], [9.035, 6.769, 6.175], [1.346, 0.962, 8.365], [0.719, 3.349, 11.887], [6.101, 3.019, 12.113], [6.416, 5.857, 5.794], [0.596, 8.541, 10.195], [2.049, 9.017, 6.214], [6.737, 1.811, 9.872], [10.226, 0.905, 8.396], [7.109, 6.61, 9.78], [4.352, 7.884, 7.666], [3.193, 3.701, 6.323], [1.523, 6.268, 9.117], [6.823, 6.619, 11.358], [0.735, 9.336, 5.357], [3.088, 8.286, 9.803], [5.519, 5.742, 11.674], [9.304, 1.963, 7.562], [6.804, 1.663, 11.489], [8.743, 6.346, 7.748], [9.842, 10.011, 7.669], [9.973, 4.316, 12.277], [4.4, 3.028, 5.41], [6.085, 0.274, 11.875], [3.531, 5.275, 6.804], [5.082, 3.85, 9.869], [3.691, 4.213, 12.187], [7.236, 1.981, 5.658], [2.794, 10.474, 6.322], [9.833, 9.723, 6.069], [7.792, 6.409, 5.22], [9.684, 0.807, 11.463], [8.32, 1.493, 12.019], [3.943, 6.858, 6.43], [9.619, 0.806, 9.863], [7.516, 4.09, 8.842], [10.097, 7.097, 12.07], [2.828, 7.73, 5.617], [3.059, 2.506, 7.445], [2.815, 0.906, 7.675], [4.319, 8.975, 12.183], [2.282, 8.979, 19.909], [1.368, 9.993, 16.07], [1.573, 3.424, 13.242], [4.282, 3.37, 14.844], [0.565, 6.546, 23.222], [6.485, 8.054, 15.694], [7.504, 2.794, 19.499], [2.336, 5.044, 18.04], [2.316, 9.211, 22.117], [7.563, 6.547, 23.222], [3.939, 9.053, 17.886], [0.4, 1.777, 11.826], [7.565, 7.799, 21.638], [0.595, 6.44, 17.657], [9.314, 9.21, 22.12], [7.43, 9.478, 18.444], [7.562, 5.075, 21.834], [5.811, 3.959, 22.124], [0.563, 10.325, 21.834], [9.312, 5.399, 23.649], [7.565, 1.294, 23.228], [7.562, 2.548, 21.646], [8.394, 1.589, 18.108], [0.564, 1.294, 23.228], [5.818, 10.647, 23.65], [2.314, 5.397, 23.652], [9.361, 5.173, 18.14], [3.873, 6.564, 17.554], [7.566, 10.328, 21.831], [5.641, 8.915, 20.009], [7.573, 7.739, 19.462], [5.964, 10.99, 16.64], [5.809, 2.591, 23.6], [8.77, 10.089, 16.328], [2.312, 7.839, 23.59], [0.567, 7.603, 19.5], [5.814, 7.842, 23.592], [4.062, 6.547, 23.22], [2.954, 4.521, 13.991], [4.06, 5.074, 21.832], [9.312, 10.646, 23.652], [9.315, 2.589, 23.6], [4.783, 7.173, 15.8], [4.174, 3.989, 18.06], [9.372, 10.285, 18.304], [2.311, 2.587, 23.603], [5.49, 10.34, 18.38], [5.811, 5.401, 23.646], [4.186, 2.631, 19.59], [5.873, 6.556, 19.179], [5.813, 3.868, 20.065], [2.312, 3.956, 22.127], [0.563, 7.798, 21.637], [4.064, 7.799, 21.637], [2.316, 10.645, 23.647], [7.424, 2.692, 15.453], [9.316, 7.84, 23.594], [9.341, 9.033, 20.0], [9.356, 3.589, 19.96], [0.564, 2.547, 21.645], [3.569, 11.324, 19.169], [2.311, 6.4, 19.609], [9.312, 3.959, 22.126], [4.005, 7.643, 19.396], [4.061, 2.548, 21.645], [5.816, 9.211, 22.118], [9.372, 6.402, 19.766], [4.066, 1.294, 23.228], [4.068, 10.327, 21.834], [2.557, 0.896, 13.862], [2.143, 10.294, 18.16], [0.564, 5.074, 21.835], [0.463, 9.033, 18.089], [5.803, 5.331, 16.135], [3.848, 6.488, 14.108], [2.085, 5.16, 16.034], [0.559, 3.956, 18.143], [9.62, 4.954, 15.982], [2.321, 3.532, 19.923], [0.358, 6.133, 15.57], [5.972, 1.467, 19.44], [5.936, 3.62, 15.349], [8.296, 7.064, 17.639], [0.581, 1.035, 18.856], [3.729, 8.879, 14.947], [7.47, 4.328, 18.157], [9.846, 7.621, 15.399], [2.847, 10.517, 15.259], [3.294, 0.997, 16.692], [1.011, 5.927, 13.989], [0.578, 2.745, 19.6], [7.607, 1.123, 16.307], [5.724, 5.114, 18.019], [8.224, 8.242, 16.152], [3.261, 8.034, 13.199]]}, "run_times": ["melt and quench of 2 cells with the learned potential PET-MAD, 64 runs (167 atoms): 2,276 to 6,122 s each on 4 vCPUs (AMD EPYC, Intel Xeon).", "r²SCAN relaxation, 128 runs (167 atoms): 87 to 890 s each on 16 vCPUs (AMD EPYC, Intel Xeon).", "HSE06 single point, 4 runs (167 atoms): 673 to 1,024 s each on 16 vCPUs (AMD EPYC, Intel Xeon)."]}